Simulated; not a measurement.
{"formula": "Sn3As4", "space_group": "P-43m", "property": "effective masses", "method": {"name": "r²SCAN+rVV10 without spin–orbit coupling or phonons, as the bare bands' conductivity masses, averaged over each edge's carriers at 300 K", "program": "The DFT code and BoltzTraP2 26.3.1", "known_error": "In our tests against HSE06 with spin–orbit coupling, r²SCAN's mean masses were 8% off for the electrons of 12 semiconductors and 13% off for the holes of nine, which were mostly too light."}, "notes": ["The distance to the next band is the least at one k-point, among the states within 0.1 eV of the edge.", "Spin–orbit coupling on its heavy atoms can change the masses markedly.", "Coordinates of k are in the reciprocal axes of the conventional cell."], "caution": "The crystal's structure or ground state is in some doubt; see the notes after the results.", "structure": {"cell": {"a": 5.777}, "sites": [["Sn", "3c", 0, 0.5, 0.5], ["As", "4e", 0.2141, 0.2141, 0.2141]], "relaxed_in": "r²SCAN+rVV10", "starting_structure": "a calculated one from the Materials Project"}, "values": {"electron_mass_mₑ": 0.28, "electron_density_of_states_mass_mₑ": 0.35, "effective_density_of_conduction_states_at_300_K_per_cm3": 5.2e+18, "conduction_bottom_at": "Γ", "distance_to_the_next_conduction_band_eV": 0.0, "hole_mass_mₑ": 0.43, "hole_density_of_states_mass_mₑ": 2.7, "effective_density_of_valence_states_at_300_K_per_cm3": 1.1e+20, "valence_top_at": "near k = (0.18, 0.18, 0)", "distance_to_the_next_valence_band_eV": 0.0}, "ground_state": {"method": "r²SCAN+rVV10", "program": "dft", "energy_above_hull_meV_per_atom": 14, "magnetic_order": "none"}, "notes_on_the_results": {"notes": ["The remaining notes are on the crystal's structure and ground state.", "At its size, the gap in r²SCAN+rVV10 is typically 20 to 40% too narrow, by our tests, and can be under half the real one."]}, "run_times": {"this_property": ["r²SCAN+rVV10 single point with band energies, 3 runs (7 atoms, 108 k-points): from 6 s (bands at 1 k-point) to 17 s (bands at 94 k-points) on 4 vCPUs (AMD EPYC), summing to 30 s.", "r²SCAN+rVV10 single point with band energies, 4 runs (7 atoms, 108 k-points): from 9 s (bands at 246 k-points) to 19 s (bands at 320 k-points) on 16 vCPUs, summing to 53 s.", "BoltzTraP2, band interpolation and Boltzmann transport (7 atoms, 6 bands, 578 irreducible k-points): 10 s on 4 vCPUs (Intel Xeon).", "Together these used 17 vCPU-minutes."]}}